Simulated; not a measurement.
{"formula": "C16H24Cl4N2Pd", "space_group": "C2", "property": "relaxed structure and formation energy", "method": {"name": "r²SCAN+rVV10", "program": "dft", "known_error": "On molecular and organic crystals with hydrogen in our tests, none with a Hubbard U, it put 14 formation energies 0.1 eV per atom below their measured enthalpies, and made volumes 5% too small, on average. Its competing phases and elements may have used any of our builds. Put on one zero, their energies agreed within 0.13 meV per atom in nine of ten, but about one magnetic run in fifty ended in another state."}, "notes": ["The hull is built from a list of measured and predicted phases of these elements, in the same method. Most of those were relaxed by a learned potential and then loosely by DFT, which in a few left the potential's cell as it was.", "In our tests the cohesive energies of 22 transition metals missed by 0.4 eV per atom on average, and a compound carries its elements' errors in proportion.", "The formation energy leaves out zero-point energy, which matters with so much hydrogen, and in our tests those of compounds rich in N–H bonds lay 0.06 to 0.19 eV per atom below their measured enthalpies.", "The cohesive energy is relative to free atoms, and not to free molecules.", "An organic compound can lie far above the hull and still keep, since its bonds change only over high barriers.", "The groups are judged by their atoms' distances, and leave out bonds to metals.", "A label such as H1 counts that element's sites, in the structure's order.", "The formation energy is relative to N₂ molecules, H₂ molecules, fcc Pd (ferromagnetic in r²SCAN+rVV10, unlike the real metal; the moments lower that metal by about 10 meV per Pd atom), graphite and Cl₂ molecules.", "Our list of phases has no other structure of this formula, so none was compared.", "In a crystal of molecules, the gap in r²SCAN+rVV10 was typically 35 to 45% narrower than by G₀W₀ in our tests."], "structure": {"cell": {"a": 10.789, "b": 7.122, "c": 13.007, "beta": 95.74}, "sites": [["N", "4c", 0.1476, -0.0008, 0.1232], ["H", "4c", -0.0015, 0.2049, 0.3379], ["H", "4c", 0.0233, 0.9527, 0.2316], ["H", "4c", 0.0452, 0.7896, 0.5963], ["H", "4c", 0.0887, 0.1066, 0.0964], ["H", "4c", 0.0851, 0.4517, 0.4593], ["H", "4c", 0.1305, 0.542, 0.7155], ["H", "4c", 0.1292, 0.8875, 0.0736], ["H", "4c", 0.1307, 0.652, 0.211], ["H", "4c", 0.1548, 0.7284, 0.3411], ["H", "4c", 0.1877, 0.9955, 0.5084], ["H", "4c", 0.2248, 0.2515, 0.7403], ["H", "4c", 0.2378, 0.042, 0.1166], ["Pd", "2a", 0, 0.4986, 0], ["C", "4c", 0.0986, 0.223, 0.3531], ["C", "4c", 0.1245, 0.953, 0.2325], ["C", "4c", 0.1453, 0.7705, 0.6099], ["C", "4c", 0.147, 0.3612, 0.4211], ["C", "4c", 0.1747, 0.7593, 0.2624], ["C", "4c", 0.1779, 0.1062, 0.3038], ["C", "4c", 0.1934, 0.6306, 0.6769], ["C", "4c", 0.2248, 0.8859, 0.5604], ["Cl", "4c", 0.0919, 0.2688, 0.9082], ["Cl", "4c", 0.1035, 0.7301, 0.918]], "relaxed_in": "r²SCAN+rVV10", "before_relaxation": {"source": "a measured one from the Crystallography Open Database", "space_group": "C2", "cell": {"a": 11.228, "b": 7.222, "c": 13.339, "beta": 97.8}, "sites": [["N", "4c", 0.1572, 0, 0.1202], ["H", "4c", 0.0282, 0.1969, 0.3351], ["H", "4c", 0.0488, 0.9531, 0.2275], ["H", "4c", 0.0612, 0.7903, 0.601], ["H", "4c", 0.11, 0.0907, 0.101], ["H", "4c", 0.1095, 0.4229, 0.4493], ["H", "4c", 0.138, 0.561, 0.7135], ["H", "4c", 0.139, 0.9087, 0.08], ["H", "4c", 0.149, 0.6617, 0.211], ["H", "4c", 0.151, 0.7497, 0.319], ["H", "4c", 0.188, 0.9625, 0.5167], ["H", "4c", 0.229, 0.2587, 0.734], ["H", "4c", 0.232, 0.0197, 0.111], ["Pd", "2a", 0, 0.5003, 0], ["C", "4c", 0.111, 0.2137, 0.3475], ["C", "4c", 0.1359, 0.9557, 0.2267], ["C", "4c", 0.1437, 0.77, 0.6131], ["C", "4c", 0.1603, 0.3494, 0.4167], ["C", "4c", 0.1839, 0.7633, 0.2549], ["C", "4c", 0.1867, 0.1049, 0.2979], ["C", "4c", 0.19, 0.6334, 0.6815], ["C", "4c", 0.2194, 0.8743, 0.5638], ["Cl", "4c", 0.0862, 0.2744, 0.9118], ["Cl", "4c", 0.0967, 0.7278, 0.9209]]}}, "values": {"formation_energy_eV_per_atom": -0.235, "energy_above_hull_meV_per_atom": 103, "cohesive_energy_eV_per_atom": 4.46, "band_gap_eV": 2.08, "gap_is_direct": true, "least_direct_gap_eV": 2.08, "density_g_per_cm3": 1.65, "volume_Å3_per_atom": 10.58, "magnetic_order": "none", "covalent_groups_of_non_metals_per_formula_unit": {"C8H12N": 2}, "dimensions_of_bonding": 0, "is_polar": true, "nearest_neighbours_Å": {"N–H": 1.03, "H–C": 1.08, "C–C": 1.39, "H–Cl": 2.25, "Pd–Cl": 2.31}, "neighbours": {"N": "3 H at 1.03 Å and 1 C at 1.50 Å", "H1, H2, H3, H5, H6, H8, H9, H10 and H11": "1 C at 1.08 to 1.09 Å", "H4, H7 and H12": "1 N at 1.03 Å, facing 1 Cl at 2.25 to 2.31 Å (N–H···Cl 152 to 159°)", "Pd": "4 Cl at 2.31 Å [PdCl₄ square]", "C1, C3, C4, C7 and C8": "1 H at 1.08 to 1.09 Å and 2 C at 1.39 to 1.40 Å (C–C–C 120°)", "C2": "1 H at 1.09 Å, 1 N at 1.50 Å and 2 C at 1.51 and 1.52 Å", "C5": "3 H at 1.09 Å and 1 C at 1.52 Å", "C6": "3 C (1 at 1.39, 1 at 1.40 and 1 at 1.51 Å)", "Cl1": "1 H at 2.26 Å (bonded to another atom) and 1 Pd at 2.31 Å", "Cl2": "2 H at 2.25 and 2.31 Å (bonded to other atoms) and 1 Pd at 2.31 Å"}, "lowest_mixture_of_other_formulas": [{"formula": "CH4", "space_group": "I-43m", "share_of_atoms": 0.425, "formation_energy_eV_per_atom": -0.258, "structure_is_from": "the Materials Project"}, {"formula": "(NH4)2PdCl4", "space_group": "P422", "share_of_atoms": 0.319, "formation_energy_eV_per_atom": -0.715, "structure_is_from": "our own calculations"}, {"formula": "C", "share_of_atoms": 0.255}], "energy_above_that_mixture_meV_per_atom": 103}, "measured": ["Measured at 296 K: a = 11.228 Å, b = 7.222 Å, c = 13.339 Å and β = 97.80° (Cruz-Cruz et al., Acta Crystallographica E, 2004; COD 2203350). The relaxed volume is 7.2% smaller. In the measured cell, the relaxed fractional coordinates put every atom but H within 0.19 Å of its measured place, and every H within 0.38 Å. A measured place of H is often rough, above all where it was found with X-rays, which hardly see H and put it too near the atom that it is bonded to.", "Measured: volume 11.40 Å³/atom (296 K, diffraction)."], "notes_on_the_results": {"notes": ["DFT reaches this structure both by itself and after a learned potential has taken the relaxation's first steps. No distortion of lower symmetry was looked for, except any that an order of spins or orbitals brings, so the crystal may be unstable against one.", "Its volume ends 7% smaller than in the measured structure from which it began. The calculation leaves out thermal and zero-point expansion.", "The strongest bonds, judged by their lengths, form separate C₈H₁₂N and PdCl₄ groups, and the shortest contact between those is H–H at 2.21 Å. That joins two of one kind of part, and not parts of different kinds. Between atoms other than H it is N–Cl at 3.21 Å.", "No moments survive from a start with parallel spins.", "The band gap is direct, at the zone-boundary point k = (0.5, 0.5, 0). The conduction bands are as low at a point near k = (0, 0.51, 0.2), to within 0.01 eV. Here k is in the reciprocal axes of the conventional cell."]}, "run_times": {"relaxation_and_ground_state": ["The learned potential PET-MAD, first guess at the structure, which DFT may not use (47 atoms): 34 s on 4 vCPUs (AMD EPYC).", "r²SCAN+rVV10 single point, 2 runs (47 atoms, 24 k-points, spin-polarised): 16 to 17 s each on 16 vCPUs.", "r²SCAN+rVV10 relaxation, 4 runs (47 atoms): from 17 s (16 k-points, 6 steps) to 33 s (24 k-points, 11 steps) on 16 vCPUs, summing to 96 s.", "r²SCAN+rVV10 single point with band energies, 2 runs (47 atoms, 24 k-points): 24 s (bands at 52 k-points) and 27 s (bands at 56 k-points) on 16 vCPUs (AMD EPYC).", "Together these used 50 vCPU-minutes."]}}